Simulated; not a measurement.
{"formula": "YbTaRu2", "space_group": "P4/mmm", "property": "electric field gradients and quadrupole couplings", "method": {"name": "r²SCAN", "program": "dft", "known_error": "In our tests on 74 crystals, none a known magnet or with a U, 83 quadrupole couplings lay typically 10% from the measured ones, but small ones can be far off, and in four salts with nearly degenerate d orbitals Fe's Mössbauer splittings were mostly 1.6 to 3 times too large."}, "notes": ["The gradients are for atoms at rest. Vzz is the tensor's principal value of largest size. A coupling is the size of eQVzz/h, for the isotope's tabulated quadrupole moment Q (Stone, IAEA, INDC(NDS)-0833, 2021).", "Spin–orbit coupling is left out, which can move the gradients at and beside Yb and Ta. In our tests it moved some heavy elements' by next to nothing, and Bi's in Bi₂Se₃ by over half.", "The gradients are those of the magnetic state, whose order, uneven filling of the orbitals or slight distortion can give a site a gradient or an asymmetry that the structure's symmetry forbids. Where it makes a site's atoms differ, the largest is given. An NQR line leaves out the hyperfine field of that order, which would split it.", "The remaining notes are on the crystal's structure and ground state.", "r²SCAN binds trivalent Yb too weakly, by about 0.6 eV for each Yb atom beyond its usual error, and divalent YbCl₂ by 0.4, in our tests against measurement. It also puts Yb's filled 4f levels too high, which narrows the gap of a compound of divalent Yb or closes it.", "r²SCAN can give a metal moments that are too large, or that the real one lacks, and can choose the wrong order."], "caution": "Some of these results are doubtful; see the notes after them.", "structure": {"cell": {"a": 3.193, "c": 6.746}, "sites": [["Yb", "1a", 0, 0, 0], ["Ta", "1b", 0, 0, 0.5], ["Ru", "2h", 0.5, 0.5, 0.2813]], "relaxed_in": "r²SCAN", "starting_structure": "a guess, made by putting other elements into another crystal's structure, and relaxing or resizing it with learned potentials"}, "values": {"sites": {"Yb": {"Vzz_1e21_V_per_m2": null}, "Ta": {"Vzz_1e21_V_per_m2": 1.4, "asymmetry": 0.0, "isotope": "181Ta", "quadrupole_coupling_size_MHz": 108, "highest_NQR_line_MHz": 23.0}, "Ru": {"Vzz_1e21_V_per_m2": 2.16, "asymmetry": 0.0, "Vzz_axis": "along c (towards a neighbouring Ru)", "isotope": "101Ru", "quadrupole_coupling_size_MHz": 24.0, "highest_NQR_line_MHz": 7.21}}}, "ground_state": {"method": "r²SCAN", "program": "dft", "energy_above_hull_meV_per_atom": 0, "magnetic_order": "ferromagnetic"}, "notes_on_the_results": {"notes": ["In 10²¹ V/m², Vzz comes out as −5.96 (asymmetry 0.00) at Yb. That isn't given as a value, since the f shell may be partly filled, and this calculation can't be relied on for which of its orbitals are filled.", "By Löwdin's projections, Ru's d orbitals hold 7.40 electrons, and dxy + dx²−y² − (dxz + dyz)/2 − dz² is −0.02, with z along the axis of Vzz. These counts move charge from anions to cations, so they compare only between sites with like neighbours, and to about 0.03 electron. A positive imbalance makes Vzz more positive, but uneven p orbitals, which aren't counted, often outweigh it.", "At Ta, a coarser mesh of k-points may change the gradient by up to a quarter, or by 0.04 × 10²¹ V/m² where it is small.", "The remaining notes are on the crystal's structure and ground state.", "Spin–orbit coupling takes the ground state's density of states at the Fermi level from 1.10 to 2.06 per eV per atom. So large a change may come from a sharp peak, and is then unreliable.", "Spin–orbit coupling takes the ground state's largest spin moment from 0.51 to 0.32 μB."]}, "run_times": {"this_property": ["r²SCAN single point with electric field gradients, 2 runs (4 atoms, spin-polarised): 1.8 min (5,776 k-points) and 3.0 min (14,256 k-points) on 16 vCPUs (Intel Xeon).", "r²SCAN single point (4 atoms, 6,912 k-points, spin-polarised): 2.7 min on 16 vCPUs (Intel Xeon).", "Together these used 2.0 vCPU-hours."]}}